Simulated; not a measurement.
{"formula": "Y2Si2O7", "space_group": "P-1", "property": "electric field gradients and quadrupole couplings", "method": {"name": "r²SCAN", "program": "dft", "known_error": "In our tests on 74 crystals, 83 quadrupole couplings of various elements lay typically 10% from the measured ones, and within 25% four times in five, though small ones can be far off."}, "notes": ["The gradients are for atoms at rest. Vzz is the tensor's principal value of largest size. A coupling is the size of eQVzz/h, for the isotope's tabulated quadrupole moment Q (Stone, IAEA, INDC(NDS)-0833, 2021). A site's number counts its element's sites in the structure's order.", "The remaining notes are on the crystal's structure and ground state.", "A real form can lie above another if it is made at high pressure or temperature. DFT can also misrank two forms, as r²SCAN puts rutile above anatase, and hcp Co above bcc.", "The gap in r²SCAN is typically 20 to 30% too narrow, by our tests."], "caution": "Some of these results are doubtful; see the notes after them.", "values": {"sites": {"Y1": {"Vzz_1e21_V_per_m2": -6.23, "asymmetry": 0.77}, "Y2": {"Vzz_1e21_V_per_m2": -10.4, "asymmetry": 0.58}, "Y3": {"Vzz_1e21_V_per_m2": 14.2, "asymmetry": 0.58}, "Y4": {"Vzz_1e21_V_per_m2": -12.1, "asymmetry": 0.75}, "Si1": {"Vzz_1e21_V_per_m2": -2.77, "asymmetry": 0.78}, "Si2": {"Vzz_1e21_V_per_m2": 2.34, "asymmetry": 0.09}, "Si3": {"Vzz_1e21_V_per_m2": 2.2, "asymmetry": 0.6}, "Si4": {"Vzz_1e21_V_per_m2": 4.81, "asymmetry": 0.34}, "O1": {"Vzz_1e21_V_per_m2": 3.13, "asymmetry": 0.36, "Vzz_axis": "towards a neighbouring Si", "isotope": "17O", "quadrupole_coupling_size_MHz": 1.93, "highest_NQR_line_MHz": 0.567}, "O2": {"Vzz_1e21_V_per_m2": 4.62, "asymmetry": 0.61, "Vzz_axis": "towards a neighbouring Si", "isotope": "17O", "quadrupole_coupling_size_MHz": 2.86, "highest_NQR_line_MHz": 0.808}, "O3": {"Vzz_1e21_V_per_m2": 4.0, "asymmetry": 0.25, "Vzz_axis": "towards a neighbouring Si", "isotope": "17O", "quadrupole_coupling_size_MHz": 2.48, "highest_NQR_line_MHz": 0.735}, "O4": {"Vzz_1e21_V_per_m2": 5.39, "asymmetry": 0.51, "Vzz_axis": "towards a neighbouring Si", "isotope": "17O", "quadrupole_coupling_size_MHz": 3.33, "highest_NQR_line_MHz": 0.956}, "O5": {"Vzz_1e21_V_per_m2": 4.16, "asymmetry": 0.46, "Vzz_axis": "towards a neighbouring Si", "isotope": "17O", "quadrupole_coupling_size_MHz": 2.58, "highest_NQR_line_MHz": 0.745}, "O6": {"Vzz_1e21_V_per_m2": 3.3, "asymmetry": 0.32, "Vzz_axis": "towards a neighbouring Si", "isotope": "17O", "quadrupole_coupling_size_MHz": 2.04, "highest_NQR_line_MHz": 0.602}, "O7": {"Vzz_1e21_V_per_m2": 3.94, "asymmetry": 0.25, "Vzz_axis": "towards a neighbouring Si", "isotope": "17O", "quadrupole_coupling_size_MHz": 2.44, "highest_NQR_line_MHz": 0.722}, "O8": {"Vzz_1e21_V_per_m2": 7.68, "asymmetry": 0.22, "Vzz_axis": "at 27° to its shortest bond (to Si)", "isotope": "17O", "quadrupole_coupling_size_MHz": 4.76, "highest_NQR_line_MHz": 1.41}, "O9": {"Vzz_1e21_V_per_m2": 5.22, "asymmetry": 0.9, "Vzz_axis": "towards a neighbouring Si", "isotope": "17O", "quadrupole_coupling_size_MHz": 3.23, "highest_NQR_line_MHz": 0.868}, "O10": {"Vzz_1e21_V_per_m2": 4.38, "asymmetry": 0.64, "Vzz_axis": "at 13° to its shortest bond (to Si)", "isotope": "17O", "quadrupole_coupling_size_MHz": 2.71, "highest_NQR_line_MHz": 0.761}, "O11": {"Vzz_1e21_V_per_m2": 4.98, "asymmetry": 0.29, "Vzz_axis": "towards a neighbouring Si", "isotope": "17O", "quadrupole_coupling_size_MHz": 3.08, "highest_NQR_line_MHz": 0.91}, "O12": {"Vzz_1e21_V_per_m2": 4.99, "asymmetry": 0.52, "Vzz_axis": "towards a neighbouring Si", "isotope": "17O", "quadrupole_coupling_size_MHz": 3.09, "highest_NQR_line_MHz": 0.885}, "O13": {"Vzz_1e21_V_per_m2": 6.66, "asymmetry": 0.9, "Vzz_axis": "at 28° to its shortest bond (to Si)", "isotope": "17O", "quadrupole_coupling_size_MHz": 4.13, "highest_NQR_line_MHz": 1.11}, "O14": {"Vzz_1e21_V_per_m2": 5.04, "asymmetry": 0.28, "Vzz_axis": "towards a neighbouring Si", "isotope": "17O", "quadrupole_coupling_size_MHz": 3.12, "highest_NQR_line_MHz": 0.922}}}, "structure": {"cell": {"a": 6.608, "b": 6.637, "c": 12.031, "alpha": 94.32, "beta": 91.03, "gamma": 91.83}, "sites": [["Y", "2i", 0.0496, 0.328, 0.1155], ["Y", "2i", 0.1168, 0.0909, 0.3584], ["Y", "2i", 0.3278, 0.8264, 0.1086], ["Y", "2i", 0.3693, 0.219, 0.6332], ["Si", "2i", 0.1442, 0.6262, 0.3808], ["Si", "2i", 0.1549, 0.1486, 0.8844], ["Si", "2i", 0.3775, 0.7251, 0.5947], ["Si", "2i", 0.4882, 0.6659, 0.8247], ["O", "2i", -0.0001, 0.6671, 0.0816], ["O", "2i", 0.0026, 0.9858, 0.8145], ["O", "2i", 0.0372, 0.2283, 0.5753], ["O", "2i", 0.0738, 0.4176, 0.3122], ["O", "2i", 0.2274, 0.9041, 0.6233], ["O", "2i", 0.2318, 0.0841, 0.0041], ["O", "2i", 0.288, 0.7811, 0.3136], ["O", "2i", 0.2863, 0.5741, 0.4897], ["O", "2i", 0.3003, 0.7058, 0.9057], ["O", "2i", 0.3478, 0.212, 0.8141], ["O", "2i", 0.3548, 0.488, 0.1261], ["O", "2i", 0.3823, 0.1373, 0.2114], ["O", "2i", 0.402, 0.569, 0.6947], ["O", "2i", 0.4142, 0.1732, 0.447]], "relaxed_in": "r²SCAN", "starting_structure": "a measured one from the Crystallography Open Database"}, "ground_state": {"method": "r²SCAN", "program": "dft", "energy_above_hull_meV_per_atom": 7, "magnetic_order": "none"}, "notes_on_the_results": {"notes": ["By Löwdin's projections, O13's p orbital along the axis of Vzz holds 1.60 electrons, and the two across it 1.77 each on average; O4's p orbital along the axis of Vzz holds 1.62 electrons, and the two across it 1.76 each on average; O8's p orbital along the axis of Vzz holds 1.59 electrons, and the two across it 1.79 each on average. These counts move charge from anions to cations, so they compare only between sites with like neighbours, and to about 0.03 electron. In our tests such counts followed large changes of a gradient, but not always those of about 10%.", "Where the asymmetry is near 1, Vzz's sign and axis say little.", "The remaining notes are on the crystal's structure and ground state.", "The crystal lies 7 meV per atom above another structure of this formula, a measured one (COD 2013549) in space group C2/m."]}, "run_times": {"this_property": ["r²SCAN single point with electric field gradients (44 atoms, 90 k-points): 25 s on 16 vCPUs (AMD EPYC).", "r²SCAN single point (44 atoms, 90 k-points): 43 s on 16 vCPUs (AMD EPYC).", "Together these used 18 vCPU-minutes."]}}